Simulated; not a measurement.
{"formula": "Ni7In3", "space_group": "C2/m", "property": "orbital make-up of the electronic states", "method": {"name": "r²SCAN, with Löwdin's projections of the states", "program": "our DFT code", "known_error": "In our tests on 61 crystals, our DFT code and VASP agreed within 0.05 eV on a centre and 1 point on a share nine times in ten, but another choice of orbitals often changes a share by 10 to 60% of itself, and typically moves a centre by 0.1 eV, or by 0.3 for an early metal's d and 0.7 for a metal's p."}, "notes": ["Our DFT code projects the states on free atoms' orbitals, made orthogonal by Löwdin's method, and our own script averages over energy, so counts and shares are approximate.", "A shell's centre is the mean energy of the middle 80% of its filled states, over all its element's atoms, and its marks are the means around their 10% and 90% points. Its count includes its share of the bonds, so a formally empty shell has one too.", "Energies are from the Fermi level, and states are counted down to −12 eV, or −17 for In 5s and In 5p. A shell may have gaps between its marks, so its centre is a mean and needn't be a level. Weight in a distant band can pull a mark far out, and the centre too.", "Densities of states are of both spins, and are converged to about 5%, except beside narrow peaks and in dips. Those at the Fermi level are averaged over about 0.1 eV, so beside a steep edge they take in its tail.", "The rest of the states lies in shells that aren't named, such as most elements' outer s, or in no orbital, as between the atoms. Most metals' empty p shells aren't projected on, so their neighbours' counts and shares take in part of that weight.", "These states are calculated without spin–orbit coupling, which would split In 5p."], "caution": "The crystal's structure or ground state is in some doubt; see the notes after the results.", "values": {"filled_shells": {"Ni 3d": {"electrons_per_atom": 8.9, "centre_eV": -1.61, "lower_mark_eV": -3.1, "upper_mark_eV": -0.5}, "In 5s": {"electrons_per_atom": 1.2, "centre_eV": -6.63, "lower_mark_eV": -9.4, "upper_mark_eV": -2.7}, "In 5p": {"electrons_per_atom": 2.5, "centre_eV": -3.99, "lower_mark_eV": -7.6, "upper_mark_eV": -1.5}}, "states_at_the_fermi_level_per_eV_per_atom": 0.49, "mean_states_per_eV_per_atom_in_ranges_from_the_fermi_level": {"−1.5 to 0 eV": 2.15, "−0.3 to 0 eV": 1.01, "0 to 0.3 eV": 0.49, "0 to 1.5 eV": 0.42}, "shares_at_the_fermi_level_percent": {"Ni 3d": 82, "In 5p": 9, "In 5s": 3, "the rest": 6}, "states_at_the_fermi_level_per_eV_per_atom_of_its_element": {"Ni 3d": 0.58, "In 5s": 0.041, "In 5p": 0.15}}, "structure": {"cell": {"a": 13.531, "b": 3.822, "c": 5.276, "beta": 105.69}, "sites": [["Ni", "2a", 0, 0, 0], ["Ni", "4i", 0.2003, 0, 0.6059], ["Ni", "4i", 0.4027, 0, 0.1878], ["Ni", "4i", 0.4007, 0, 0.6864], ["In", "2c", 0, 0, 0.5], ["In", "4i", 0.1942, 0, 0.1218]], "relaxed_in": "r²SCAN", "starting_structure": "a guess, made by putting other elements into a structure that a learned potential had relaxed, and scaling its cell"}, "ground_state": {"method": "r²SCAN", "program": "our DFT code", "energy_above_hull_meV_per_atom": 96, "magnetic_order": "antiferromagnetic", "kind_of_order_is_decided_in_this_method": false}, "notes_on_the_results": {"notes": ["Within 1.5 eV of the Fermi level the density of states, per eV and atom and averaged over about 0.1 eV, is highest (3.46) at −1.10 eV. It stays above half of that from −1.38 to −0.53 eV. Within 1.5 eV of the Fermi level it is lowest (0.30) at the upper end of that range.", "The remaining notes are on the crystal's structure and ground state.", "Another structure of this formula, one from the Materials Project in space group P-1, lies 39 meV per atom below the crystal.", "The magnetic order is undecided, since the lowest states are too close to rank with confidence. Only some starts reach its moments, and DFT often gives such a metal moments that the real one lacks, so this one's may not be real."]}, "run_times": {"this_property": ["Our DFT code, r²SCAN single point with density of states (20 atoms, 10×10×10 k-mesh, 18×18×18 k-mesh for the density of states, spin-polarised): 13 min on 16 vCPUs (Intel Xeon)."]}}